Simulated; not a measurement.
{"formula": "Ba2CaCu2MoO8", "space_group": "P4/mmm", "property": "magnetic ground state among collinear orders", "method": {"name": "r²SCAN", "program": "dft", "known_error": "On oxides and halides that come out as metals without a U in our tests, it told rightly whether a magnet has a net moment or is an antiferromagnet in 25 of 44, and gave moments to 32 of 38 that have no magnetic order. Its competing phases and elements may have used any of our builds. Put on one zero, their energies agreed within 0.13 meV per atom in nine of ten, but about one magnetic run in fifty ended in another state."}, "notes": ["The moments are spins alone, and a site's is that within a sphere whose radius is about 0.4 of its atom's shortest bond.", "Without a U, r²SCAN can turn an insulating oxide or halide with moments into a metal.", "r²SCAN can give a metal moments that are too large, or that the real one lacks, and can choose the wrong order."], "caution": "Some of these results are doubtful; see the notes after them.", "structure": {"cell": {"a": 3.883, "c": 12.136}, "sites": [["Ba", "2g", 0, 0, 0.2895], ["Ca", "1a", 0, 0, 0], ["Cu", "2h", 0.5, 0.5, 0.1242], ["Mo", "1d", 0.5, 0.5, 0.5], ["O", "2e", 0, 0.5, 0.5], ["O", "2h", 0.5, 0.5, 0.3461], ["O", "4i", 0, 0.5, 0.1273]], "relaxed_in": "r²SCAN", "starting_structure": "a calculated one from the Materials Project"}, "values": {"magnetic_order": "antiferromagnetic", "kind_of_order_is_decided_in_this_method": true, "net_moment_μB_per_formula_unit": 0.0, "site_moments_μB": {"Cu": [0.36, -0.36]}, "list_of_orders": [{"order": "the ground state's order (spins opposed in all of the Cu–Cu pairs at 3.01 Å, all at 3.88 Å and all at 9.13 Å)", "energy_meV_per_magnetic_atom": -19.3}, {"order": "spins opposed in all of the Cu–Cu pairs at 3.01 Å, all at 3.88 Å and none at 9.13 Å", "energy_meV_per_magnetic_atom": -19.3}, {"order": "spins opposed in none of the Cu–Cu pairs at 3.01 Å, all at 3.88 Å and all at 9.13 Å", "energy_meV_per_magnetic_atom": -16.3}, {"order": "spins opposed in none of the Cu–Cu pairs at 3.01 Å, all at 3.88 Å and none at 9.13 Å", "energy_meV_per_magnetic_atom": -16.2}, {"order": "no moments", "energy_meV_per_magnetic_atom": 0}]}, "ground_state": {"method": "r²SCAN", "program": "dft", "energy_above_hull_meV_per_atom": 78}, "notes_on_the_results": {"notes": ["By their coarse meshes of k-points, the list's energies can be several meV off.", "Spins are opposed in all of the Cu–Cu pairs at 3.01 Å and in all at 3.88 Å. The spins form (112) layers 1.3 Å apart, two up and two down. The pairs that O bridges at over 140° are Cu–O–Cu at 3.88 Å (178°), all opposed.", "This is the lowest state found from 12 collinear starts. The list's distances and energies, per Cu, are from rougher runs with fewer k-points, on the structure relaxed from parallel spins. With the two compared states relaxed and with the full k-points, this state lies 28 meV per Cu below the state without moments."]}}